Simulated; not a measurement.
{"formula": "TlIn2Sn2Cl7", "space_group": "C2/m", "property": "relaxed structure and formation energy", "method": {"name": "r²SCAN+rVV10", "program": "our DFT code", "known_error": "On layered crystals in our tests, it missed measured formation enthalpies by 0.08 eV per atom and volumes by 1.9% on average. Its competing phases and elements may have used any of our builds. Put on one zero, their energies agreed within 0.13 meV per atom in nine of ten, but about one magnetic run in fifty ended in another state."}, "notes": ["A learned potential took the relaxation's first steps, and DFT finished it. No distortion of lower symmetry was looked for, except any that an order of spins or orbitals brings, so the crystal may be unstable against one.", "The values with spin–orbit coupling rest on a further run, with no atom moved. All the others leave it out. In our tests on six compounds, our DFT code and VASP differed by 0.01 eV per atom on average in the coupling's effect on the formation energy.", "The hull is built from a list of measured and predicted phases of these elements, in the same method. Most of those were relaxed by a learned potential and then loosely by DFT, which in a few left the potential's cell as it was.", "Without spin–orbit coupling, which lowers free atoms of Tl, Pb, Bi and Po, the cohesive energy is too high.", "A label such as Cl1 counts that element's sites, in the structure's order.", "The formation energy is relative to hcp Tl, fcc In, grey Sn and Cl₂ molecules.", "Our list of phases has no other structure of this formula, so none was compared.", "Without spin–orbit coupling, the gap in r²SCAN+rVV10 of a halide of Tl or Pb is typically about 10% too narrow.", "With spin–orbit coupling a gap in r²SCAN+rVV10 is usually too narrow, so it needn't be nearer the real one than the gap without."], "values": {"formation_energy_eV_per_atom": -1.088, "energy_above_hull_meV_per_atom": 101, "cohesive_energy_eV_per_atom": 3.07, "band_gap_eV": 2.61, "gap_is_direct": false, "least_direct_gap_eV": 2.73, "density_g_per_cm3": 3.95, "volume_Å3_per_atom": 32.22, "magnetic_order": "none", "formation_energy_with_spin_orbit_eV_per_atom": -1.064, "band_gap_with_spin_orbit_eV": 2.46, "least_direct_gap_with_spin_orbit_eV": 2.59, "dimensions_of_bonding": 2, "is_polar": false, "nearest_neighbours_Å": {"Sn–Cl": 2.61, "In–Cl": 2.78, "Tl–Cl": 3.26}, "neighbours": {"Tl": "6 Cl (4 at 3.26 and 2 at 3.41 Å)", "In": "4 Cl (1 at 2.78, 1 at 3.00 and 2 at 3.16 Å) [InCl₄, all to one side, with angles of 66, 74, 78 and 136°]", "Sn": "6 Cl at 2.61 to 3.08 Å", "Cl1": "2 Sn at 2.76 Å (180° apart) and 2 Tl at 3.41 Å", "Cl2": "2 In at 2.78 and 3.00 Å and 1 Sn at 2.80 Å", "Cl3": "2 Sn at 2.61 and 3.08 Å, 1 In at 3.16 Å and 1 Tl at 3.26 Å"}, "shortest_distances_of_other_pairs_Å": {"In–Sn": 3.71}, "lowest_mixture_of_other_formulas": [{"formula": "InCl3", "space_group": "C2/m", "share_of_atoms": 0.556, "formation_energy_eV_per_atom": -1.461, "structure_is_by_analogy": true}, {"formula": "Tl3InCl6", "space_group": "P4_2/m", "share_of_atoms": 0.278, "formation_energy_eV_per_atom": -1.358, "structure_is_by_analogy": true}, {"formula": "Sn", "share_of_atoms": 0.167}], "energy_above_that_mixture_meV_per_atom": 101}, "structure": {"cell": {"a": 6.827, "b": 8.792, "c": 13, "beta": 97.69}, "sites": [["Tl", "2a", 0, 0, 0], ["In", "4i", 0.1293, 0, 0.3492], ["Sn", "4i", 0.4261, 0, 0.7861], ["Cl", "2b", 0, 0.5, 0], ["Cl", "4i", 0.2388, 0, 0.5808], ["Cl", "8j", 0.1512, 0.1963, 0.8126]], "relaxed_in": "r²SCAN+rVV10", "before_relaxation": {"source": "a calculated one from the Alexandria database", "space_group": "C2/m", "cell": {"a": 7.03, "b": 9.023, "c": 13.421, "beta": 98.43}, "sites": [["Tl", "2a", 0, 0, 0], ["In", "4i", 0.1346, 0, 0.3551], ["Sn", "4i", 0.4036, 0, 0.7887], ["Cl", "2b", 0, 0.5, 0], ["Cl", "4i", 0.2369, 0, 0.5846], ["Cl", "8j", 0.1343, 0.1947, 0.8099]]}}, "notes_on_the_results": {"notes": ["Through its 6 Cl, Tl shares faces with 2 Sn, edges with 2 In, and corners with 2 Tl (Tl–Cl–Tl 180°) and 6 Sn. Through its 4 Cl, In shares a face with 1 Sn, edges with 1 Tl and 1 In, and corners with 3 Sn. Through its 6 Cl, Sn shares faces with 1 Tl and 1 In, and corners with 3 Tl, 3 In and 5 Sn (Sn–Cl–Sn 157 to 180°).", "The strongest bonds, judged by their lengths, form layers, and the shortest contact between those is Sn–Cl at 3.08 Å.", "No moments survive from a start with parallel spins.", "The band gap is indirect, from a point near k = (0.8, 0, −0.5) to the zone-boundary point k = (0.5, 0.5, −0.5). The least direct gap lies at the zone-boundary point k = (0.5, 0.5, −0.5). Here k is in the reciprocal axes of the conventional cell."]}, "run_times": {"relaxation_and_ground_state": ["The learned potential PET-MAD, first guess at the structure, which DFT may not use (12 atoms): 8 s on 4 vCPUs (AMD EPYC).", "Our DFT code, r²SCAN+rVV10 single point, 2 runs (12 atoms): 8 s (18 k-points) and 15 s (24 k-points, spin-polarised) on 4 vCPUs (Intel Xeon).", "Our DFT code, r²SCAN+rVV10 relaxation, 2 runs (12 atoms): 9 s (120 k-points, 2 steps) and 13 s (24 k-points, 11 steps) on 16 vCPUs (Intel Xeon).", "Our DFT code, r²SCAN+rVV10 single point with band energies, 2 runs (12 atoms, 32 k-points): 15 s (bands at 75 k-points) and 18 s (bands at 76 k-points) on 16 vCPUs (Intel Xeon).", "Our DFT code, r²SCAN+rVV10 single point with band energies (12 atoms, 32 k-points, bands at 17 k-points): 12 s on 4 vCPUs (Intel Xeon).", "Our DFT code, r²SCAN+rVV10+SOC single point with band energies, 2 runs (12 atoms, 18 k-points): 13 s (with a search for the band edges over many further k-points) and 14 s (bands at 12 k-points) on 16 vCPUs (Intel Xeon).", "Together these used 25 vCPU-minutes."]}}